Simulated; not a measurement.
{"formula": "ScRu2Sn", "space_group": "Fm-3m", "property": "Mössbauer parameters", "of": {"nucleus": "99Ru"}, "method": {"name": "r²SCAN", "program": "dft", "known_error": "In our tests its isomer shifts missed 11 measured ones by 0.06 mm/s on average, of a range of 1.9."}, "notes": ["The parameters are for atoms at rest. Velocities are for the γ ray of 89.4 keV.", "The isomer shift is against Ru metal, from the density at the nucleus by a straight line that is fitted to the measured shifts of 11 sites. Four of those are complex ions, which we calculated in salts of our own choice.", "The values leave out spin–orbit coupling."], "structure": {"cell": {"a": 6.381}, "sites": [["Sc", "4a", 0, 0, 0], ["Ru", "8c", 0.25, 0.25, 0.25], ["Sn", "4b", 0.5, 0.5, 0.5]], "relaxed_in": "r²SCAN", "starting_structure": "a calculated one from the Materials Project"}, "values": {"sites": {"Ru": {"isomer_shift_mm_per_s": -0.58, "quadrupole_coupling_mm_per_s": 0}}}, "ground_state": {"method": "r²SCAN", "program": "dft", "energy_above_hull_meV_per_atom": 0, "magnetic_order": "none"}, "notes_on_the_results": {"notes": ["By Löwdin's projections, Ru's d orbitals hold 7.61 electrons. These counts move charge from anions to cations, so they compare only between sites with like neighbours, and to about 0.03 electron."]}, "run_times": {"this_property": ["r²SCAN single point with electric field gradients, 2 runs (4 atoms): 10 s (18×18×18 k-mesh) and 19 s (25×25×25 k-mesh) on 4 vCPUs (AMD EPYC).", "r²SCAN single point (4 atoms, 15×15×15 k-mesh): 9 s on 4 vCPUs (AMD EPYC).", "Together these used 2.5 vCPU-minutes."]}}